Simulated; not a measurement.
{"formula": "CrPtGa", "space_group": "Cm", "property": "magnetic ground state among collinear orders", "method": {"name": "r²SCAN", "program": "dft", "known_error": "On metals of V to Ni other than oxides and halides in our tests, it told rightly whether a magnet has a net moment or is an antiferromagnet in 82 of 96, made strong magnets' net moments 14% too large on average, and gave moments to 13 of 22 that have no magnetic order. Its competing phases and elements may have used any of our builds. Put on one zero, their energies agreed within 0.13 meV per atom in nine of ten, but about one magnetic run in fifty ended in another state."}, "notes": ["The moments are spins alone, and a site's is that within a sphere whose radius is about 0.4 of its atom's shortest bond.", "A label such as Cr1 counts that element's sites, in the structure's order.", "The values with spin–orbit coupling rest on a further run, with no atom moved and the spins started along c. All the others leave it out.", "The polarisation is averaged over about 0.1 eV.", "Moments that are too large can reverse the polarisation's sign, as they do in iron.", "r²SCAN puts the magnetic metals Cr, Fe and Co too low in energy beside many of their compounds, so one that has been made can seem unstable, most of all where that element is among its competing phases.", "In our tests r²SCAN made most magnetic metals' net moments too large, a few by over half. A weak moment can be several times too large, and even a large one may not be real.", "r²SCAN's large moments on Cr made several metals' volumes over 5% too large in our tests."], "caution": "Some of these results are doubtful; see the notes after them.", "structure": {"cell": {"a": 8.408, "b": 3.877, "c": 5.515, "beta": 103.09}, "sites": [["Cr", "2a", 0, 0, 0], ["Cr", "2a", 0.323, 0, 0.1548], ["Pt", "2a", 0.3501, 0, 0.672], ["Pt", "2a", 0.655, 0, 0.3348], ["Ga", "2a", 0.674, 0, 0.8311], ["Ga", "2a", 0.9855, 0, 0.474]], "relaxed_in": "r²SCAN", "starting_structure": "a calculated one from the Alexandria database"}, "values": {"magnetic_order": "ferrimagnetic", "kind_of_order_is_decided_in_this_method": true, "net_moment_μB_per_formula_unit": 0.17, "magnetisation_T": 0.046, "site_moments_μB": {"Cr1": -3.12, "Cr2": 3.29, "Pt2": 0.12}, "spin_polarisation_at_fermi_level_percent": 19, "with_spin_orbit": {"sizes_of_spin_moments_μB": {"Cr": {"from": 3.13, "to": 3.27}}, "net_spin_moment_μB_per_formula_unit": 0.15}, "without_it_on_the_same_k_points": {"sizes_of_spin_moments_μB": {"Cr": {"from": 3.13, "to": 3.28}}, "net_spin_moment_μB_per_formula_unit": 0.15}, "list_of_orders": [{"order": "the ground state's order (spins opposed in all of the Cr1–Cr2 pairs at 2.66 Å, all at 2.70 Å and all at 4.96 Å)", "energy_meV_per_magnetic_atom": -421}, {"order": "spins opposed in all of the Cr1–Cr2 pairs at 2.66 Å, all at 2.70 Å and none at 4.96 Å", "energy_meV_per_magnetic_atom": -407}, {"order": "spins opposed in none of the Cr1–Cr2 pairs at 2.66 Å, all at 2.70 Å and none at 4.96 Å", "energy_meV_per_magnetic_atom": -283}, {"order": "spins opposed in all of the Cr1–Cr2 pairs at 2.66 Å, half at 2.70 Å and half at 4.96 Å", "energy_meV_per_magnetic_atom": -279}, {"order": "parallel spins", "energy_meV_per_magnetic_atom": 0}]}, "ground_state": {"method": "r²SCAN", "program": "dft", "energy_above_hull_meV_per_atom": 112}, "notes_on_the_results": {"notes": ["By their coarse meshes of k-points, the list's energies can be several meV off.", "The crystal lies 112 meV per atom above another structure of this formula, one built by analogy with a form of MnPtGa, in space group P6_3/mmc.", "Spins are opposed in all of the Cr1–Cr2 pairs at 2.66 Å and in all at 2.70 Å.", "This is the lowest state found from 20 collinear starts. The list's distances and energies, per Cr, are from rougher runs with fewer k-points, on one structure close to the final one. With the two compared states relaxed and with the full k-points, this state lies 282 meV per Cr below parallel spins. The list leaves out further states, from −182 up."]}}